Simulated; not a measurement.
{"series": "The Al adatom on ZrAl (CrB type)", "what_changes": "the face", "about": "These values are gathered from the members' own records, and the series may have further members that aren't given here. A pair of members is compared in the methods that have both. The methods disagree on it if two put it in opposite orders, each by more than any stated margin, and it's otherwise too close to tell if one is within that margin. Signs are counted likewise. A percentage is null where the mean size is within the margin. Agreement between methods doesn't show that they're right.", "quantities": [{"quantity": "its migration barrier in the easiest direction, in eV", "methods_and_checks": ["Plane-wave DFT, on the structures of each member's meta-GGA, which began from a learned potential's search. PBEsol and RPBE are single points. A migration barrier is the highest saddle of the lowest route found on which the defect advances without end, over the lowest form that has the same atoms, which needn't lie on that route. The faces are bare and relaxed, and are ideal cuts unless a note says otherwise. A plane's energy here is the mean of an ideal cut's two sides, so a single face of another plane can be lower. This method missed its lab check. The main method differed from 11 measured barriers of a metal's own adatom, on faces of Al, Cu, Ir, Rh and W, by 22% on average (9 too high), and gave no value for 1 more. Our limit for passing is 20%. Vacancies, formation energies and compounds' faces are unchecked."], "members": [{"member": "(001)", "note": "Its cell has 60 sites. Some of its structures, but not all, have moments on the slab's held underside, and their magnetism lowers them by up to 0.16 eV in r²SCAN. So that much of its energies' differences may not be the defect's own. A route's highest point is one of its forms, since no barrier beyond that was resolved. A limiting hop's elastic band was stopped when it had nearly converged, or the program doubted it. The search found other magnetic states, lower by up to 0.16 eV in r²SCAN. Their energies are used, but their structures weren't relaxed again. r²SCAN tends to overstate metals' magnetism. In r²SCAN the Al adatom on (001) forms for under 0.15 eV, so in equilibrium this face wouldn't stay as it was cut. In r²SCAN the Zr adatom on (001) forms for under 0.15 eV, so in equilibrium this face wouldn't stay as it was cut.", "r²SCAN": 0.61, "PBEsol": 0.53, "RPBE": 0.53}, {"member": "(111)"}]}]}